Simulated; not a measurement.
{"formula": "C4H16I4N2O2Pb", "space_group": "P2_1/c", "property": "surface energy and band edges", "of": {"face": "(1 0 0)", "termination": "OH, with H at 0.36 Å, H at 0.66 Å and H at 0.92 Å beneath it as cut"}, "method": {"name": "r²SCAN+rVV10 on a slab, with HSE06 for the band edges that are marked so", "program": "dft", "known_error": "In our tests on ten faces, ionisation energies were on average 0.4 eV off in HSE06 and 0.8 in r²SCAN, and up to 1.1 and 1.7 too low (MgO), and seven faces' affinities 0.3 and 0.4 eV off on average, and up to 0.9 and 1.2; the surface energy is untested."}, "notes": ["Layers, chains or molecules can stay where the learned potential left them, with forces under the limit, so the outer atoms' moves are unsure.", "The cut breaks only hydrogen bonds, 5.0 H···O (2.01 Å) per nm², for the two new faces together.", "The slab is bare and stoichiometric. A learned potential (PET-OMat) chose its cut and starting positions, from which r²SCAN+rVV10 relaxed it, with its middle held. A reconstruction may have been missed.", "The remaining notes are on the crystal's structure and ground state.", "The gap in r²SCAN+rVV10 is typically 20 to 30% too narrow, by our tests.", "With spin–orbit coupling a gap in r²SCAN+rVV10 is usually too narrow, so it needn't be nearer the real one than the gap without."], "caution": "The crystal's structure or ground state is in some doubt; see the notes after the results.", "values": {"surface_energy_J_per_m2": 0.16, "cleavage_energy_meV_per_A2": 20.4, "ionisation_energy_eV": 5.67, "electron_affinity_eV": 3.39, "ionisation_energy_hse06_eV": 5.87, "electron_affinity_hse06_eV": 3.3, "gap_at_face_eV": 2.28, "tensile_surface_stress_averaged_over_directions_N_per_m": 0.1, "outer_atoms_move_out_from_slab_middle_A": {"H": -0.61, "O": -0.46}}, "structure": {"cell": {"a": 10.097, "b": 8.972, "c": 8.88, "beta": 100.34}, "sites": [["N", "4e", 0.2829, 0.0763, 0.4768], ["H", "4e", 0.2064, 0.0097, 0.4215], ["H", "4e", 0.2507, 0.1854, 0.4734], ["H", "4e", 0.2497, 0.0579, 0.7033], ["H", "4e", 0.2617, 0.6973, 0.1034], ["H", "4e", 0.3624, 0.0737, 0.4187], ["H", "4e", 0.3881, 0.6671, 0.2667], ["H", "4e", 0.4189, 0.0928, 0.6832], ["H", "4e", 0.4555, 0.7241, 0.5426], ["Pb", "2a", 0, 0, 0], ["C", "4e", 0.3283, 0.029, 0.639], ["C", "4e", 0.3543, 0.6359, 0.1468], ["O", "4e", 0.4543, 0.6685, 0.0565], ["I", "4e", 0.0237, 0.6998, 0.8058], ["I", "4e", 0.3188, 0.0415, 0.0733]], "relaxed_in": "r²SCAN+rVV10", "starting_structure": "a measured one from the Crystallography Open Database", "slab": {"atoms": 174, "thickness_A": 29.8, "surface_cell": {"a": 8.97, "b": 8.88, "gamma": 90.0}}}, "ground_state": {"method": "r²SCAN+rVV10", "program": "dft", "energy_above_hull_meV_per_atom": 86, "magnetic_order": "none"}, "notes_on_the_results": {"notes": ["The values leave out spin–orbit coupling, which takes the crystal's gap from 2.28 to 1.39 eV, and can move both band edges.", "The remaining notes are on the crystal's structure and ground state.", "The ground state's band edges weren't searched for again with spin–orbit coupling, so its gap with that may be too wide."]}, "run_times": {"this_property": ["The learned potential PET-OMat, first guess at the structure, which DFT may not use (58 atoms): 24 s on 4 vCPUs (AMD EPYC).", "The learned potential PET-OMat, screening and relaxations of candidate slabs, 4 runs: from 5.8 min (at most 128 atoms, 1 face) to 18 min (at most 128 atoms, 8 faces) on 16 vCPUs (AMD EPYC), summing to 48 min.", "r²SCAN+rVV10 relaxation in a fixed cell, 8 runs (4 k-points, cell with vacuum): from 73 s (116 atoms, 13 steps) to 8.5 min (174 atoms, 16 steps) on 16 vCPUs, summing to 30 min.", "r²SCAN+rVV10 single point, 15 runs: from 11 s (58 atoms, 3×3×3 k-mesh) to 2.2 min (174 atoms, 6 k-points, cell with vacuum) on 16 vCPUs, summing to 14 min.", "r²SCAN+rVV10 single point with band energies, 6 runs: from 8 s (58 atoms, 18 k-points, bands at 1 k-point) to 6.2 min (174 atoms, 6 k-points, bands at 17 k-points, cell with vacuum) on 16 vCPUs, summing to 16 min.", "HSE06 single point with band energies (58 atoms, 12 k-points, bands at 2 k-points): 65 s on 32 vCPUs (Intel Xeon).", "HSE06 single point, 4 runs (116 atoms, 4 k-points, cell with vacuum): 2.3 to 5.1 min each on 16 vCPUs (Intel Xeon), summing to 16 min.", "Together these used 33 vCPU-hours.", "These runs were for 4 cuts of its faces together."]}}